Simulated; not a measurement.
{"formula": "Cr3Si", "space_group": "Pm-3n", "property": "the elastic constants, and the bulk, shear and Young's moduli", "method": {"name": "small strains, starting from the crystal as relaxed in BLYP", "program": "our DFT code", "run_in": "BLYP", "as_run": ["Our DFT code strained the relaxed crystal, in BLYP."], "in_general": "The cell is strained slightly along each independent direction, its atoms are relaxed, and the elastic constants are read from the stresses, in the ground state's own method and magnetic order. The moduli are Hill's means for a dense polycrystal at 0 K. They say how a perfect crystal gives at first, and nothing of when it yields or breaks. Our DFT code, VASP or ABINIT gives the forces and stresses, and our own scripts fit the constants to them. Outside our DFT code they also relax the atoms, and they correct VASP's stress for its cutoff."}, "notes": ["Our DFT code strained the relaxed crystal, in BLYP."], "values": {"bulk_modulus_in_GPa": 221, "shear_modulus_in_GPa": 129, "Young's_modulus_in_GPa": 325}, "structure": {"cell": {"a": 4.565}, "sites": [["Cr", "6c", 0.25, 0, 0.5], ["Si", "2a", 0, 0, 0]], "relaxed_in": "BLYP", "starting_structure": "a measured one from the Crystallography Open Database"}, "notes_on_the_results": {"notes": ["Elastic constants in GPa (atoms relaxed under strains of about 2%): C₁₁ = 417, C₁₂ = 123, C₄₄ = 119.", "A polycrystal, by Hill's mean: bulk modulus 221 GPa, shear modulus 129 GPa, Young's modulus 325 GPa, Poisson's ratio 0.26."]}, "run_times": {"this_calculation": ["Our DFT code, BLYP relaxation in a fixed cell for the elastic constants, 2 runs (8 atoms, 15×15×15 k-mesh, 4 steps): 36 to 67 s each on 16 vCPUs."]}}